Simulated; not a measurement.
{"formula": "Ra3Cu2H8", "space_group": "R-3m", "property": "relaxed structure and formation energy", "method": {"name": "r²SCAN", "program": "dft", "known_error": "On compounds other than oxides and halides in our tests, it missed measured formation enthalpies by 0.06 eV per atom and volumes by 1.6% on average."}, "notes": ["A learned potential took the relaxation's first steps, and DFT finished it. No distortion of lower symmetry was looked for, except any that an order of spins or orbitals brings, so the crystal may be unstable against one.", "The values with spin–orbit coupling rest on a further run, with no atom moved. All the others leave it out.", "The hull is built from a list of measured and predicted phases of these elements, in the same method. Most of those were relaxed by a learned potential and then loosely by DFT, which in a few left the potential's cell as it was.", "In our tests the cohesive energies of 22 transition metals missed by 0.4 eV per atom on average, and a compound carries its elements' errors in proportion.", "The formation energy leaves out zero-point energy, which matters with so much hydrogen.", "A label such as Ra1 counts that element's sites, in the structure's order.", "The formation energy is relative to bcc Ra, fcc Cu and H₂ molecules.", "Our list of phases has no other structure of this formula, so none was compared.", "Nearly all the compounds of Ra from which the hull is built are copies of like elements' compounds, so a missing competing phase is likelier than usual.", "Radium has no stable isotope, so this crystal is radioactive.", "The gap in r²SCAN is typically 20 to 30% too narrow, by our tests."], "structure": {"cell": {"a": 5.596, "c": 22.714}, "sites": [["Ra", "3a", 0, 0, 0], ["Ra", "6c", 0, 0, 0.2134], ["Cu", "6c", 0, 0, 0.4103], ["H", "6c", 0, 0, 0.339], ["H", "18h", 0.1602, 0.8398, 0.5636]], "relaxed_in": "r²SCAN", "before_relaxation": {"source": "a guess, made by putting other elements into another crystal's structure, with its cell estimated from like compounds, by learned potentials and a fit to DFT's volumes", "space_group": "R-3m", "cell": {"a": 5.635, "c": 22.786}, "sites": [["Ra", "3a", 0, 0, 0], ["Ra", "6c", 0, 0, 0.2181], ["Cu", "6c", 0, 0, 0.4107], ["H", "6c", 0, 0, 0.341], ["H", "18h", 0.1573, 0.8427, 0.5617]]}}, "values": {"formation_energy_eV_per_atom": -0.405, "energy_above_hull_meV_per_atom": 0, "cohesive_energy_eV_per_atom": 2.78, "band_gap_eV": 2.12, "gap_is_direct": false, "least_direct_gap_eV": 2.42, "density_g_per_cm3": 6.58, "volume_Å3_per_atom": 15.8, "magnetic_order": "none", "formation_energy_with_spin_orbit_eV_per_atom": -0.405, "band_gap_with_spin_orbit_eV": 2.13, "least_direct_gap_with_spin_orbit_eV": 2.42, "dimensions_of_bonding": 3, "is_polar": false, "nearest_neighbours_Å": {"Cu–H": 1.62, "Ra–H": 2.82}, "neighbours": {"Ra1": "12 H (6 at 2.88 and 6 at 3.23 Å)", "Ra2": "10 H (6 at 2.82, 1 at 2.85 and 3 at 3.02 Å)", "Cu": "4 H (1 at 1.62 and 3 at 1.66 Å) [CuH₄ tetrahedron]", "H1": "1 Cu at 1.62 Å and 4 Ra (1 at 2.85 and 3 at 3.23 Å)", "H2": "1 Cu at 1.66 Å and 4 Ra (2 at 2.82, 1 at 2.88 and 1 at 3.02 Å)"}, "shortest_distances_of_other_pairs_Å": {"Ra–Cu": 3.38, "Ra–Ra": 3.87}, "lowest_mixture_of_other_formulas": [{"formula": "Ra7Cu3H17", "space_group": "P31c", "share_of_atoms": 0.519, "formation_energy_eV_per_atom": -0.445, "structure_is_by_analogy": true}, {"formula": "RaCuH3", "space_group": "P2_1/c", "share_of_atoms": 0.481, "formation_energy_eV_per_atom": -0.36, "structure_is_by_analogy": true}], "energy_above_that_mixture_meV_per_atom": 0}, "notes_on_the_results": {"notes": ["Through its 12 H, Ra1 shares faces with 8 Ra, and edges with 6 Ra and 6 Cu. Through its 10 H, Ra2 shares faces with 7 Ra, edges with 3 Cu, and corners with 6 Ra and 4 Cu. Through its 4 H, Cu shares edges with 6 Ra, and corners with 4 Ra.", "The relaxed crystal is itself among the listed phases, one built by analogy with a form of Ba₃Cu₂H₈.", "No moments survive from a start with parallel spins.", "The band gap is indirect, from Γ to a point near k = (0.19, 0.4, 1). The least direct gap lies at a point near k = (0.21, 0.4, 1). Here k is in the reciprocal axes of the conventional cell."]}, "run_times": {"relaxation_and_ground_state": ["The learned potential PET-MAD, first guess at the structure, which DFT may not use (13 atoms): 10 s on 4 vCPUs (AMD EPYC).", "r²SCAN single point, 3 runs (13 atoms): from 14 s (36 k-points) to 36 s (196 k-points) on 4 vCPUs (Intel Xeon), summing to 78 s.", "r²SCAN relaxation (13 atoms, 49 k-points, 6 steps): 42 s on 4 vCPUs (Intel Xeon).", "r²SCAN single point with band energies, 3 runs (13 atoms, 49 k-points): from 18 s (bands at 26 k-points) to 42 s (bands at 51 k-points) on 4 vCPUs (Intel Xeon), summing to 82 s.", "r²SCAN+SOC single point with band energies (13 atoms, 36 k-points, bands at 10 k-points): 27 s on 16 vCPUs (Intel Xeon).", "Together these used 21 vCPU-minutes."]}}